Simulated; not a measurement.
{"formula": "MgCrON", "space_group": "P4/mmm", "property": "band gap", "method": {"name": "HSE06, without phonons or spin–orbit coupling", "program": "dft", "known_error": "In our tests on 44 magnetic insulators of 3d metals, HSE06 missed the measured gap, mostly an edge of absorption, by 0.7 eV on average, and was usually too wide."}, "notes": ["Whether the gap is direct is judged in the zone of the magnetic cell, which is twice as large as the crystal's primitive cell and folds its bands.", "HSE06 can hold up moments and open a false gap in a compound that is really a metal, as many with one d electron or a mixed valence are.", "The remaining notes are on the crystal's structure and ground state.", "r²SCAN can give a metal moments that are too large, or that the real one lacks, and can choose the wrong order."], "caution": "The crystal's structure or ground state is in some doubt; see the notes after the results.", "structure": {"cell": {"a": 3.017, "c": 4.058}, "sites": [["Mg", "1a", 0, 0, 0], ["Cr", "1d", 0.5, 0.5, 0.5], ["O", "1b", 0, 0, 0.5], ["N", "1c", 0.5, 0.5, 0]], "relaxed_in": "r²SCAN", "starting_structure": "a calculated one from the Open Quantum Materials Database"}, "values": {"band_gap_eV": 1.03, "gap_type": "direct", "least_direct_gap_eV": 1.03}, "ground_state": {"method": "r²SCAN", "program": "dft", "energy_above_hull_meV_per_atom": 419, "band_gap_eV": 0.0, "magnetic_order": "antiferromagnetic"}, "notes_on_the_results": {"notes": ["The structure was relaxed as a metal's, since r²SCAN leaves it no gap.", "The remaining notes are on the crystal's structure and ground state.", "Without a U, r²SCAN may turn an insulating nitride with moments into a metal: in our tests HSE06 opened a gap of over 0.3 eV in 12 of 40 such metals."]}, "run_times": {"this_property": ["HSE06 single point with band energies (8 atoms, 245 k-points, bands at 11 k-points, spin-polarised): 28 s on 16 vCPUs (AMD EPYC)."]}}